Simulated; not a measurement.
{"formula": "Tl2CoBr4", "space_group": "P2_1/m", "property": "orbital make-up of the electronic states", "method": {"name": "r²SCAN+U+rVV10 (U = 2.3 eV on Co), with Löwdin's projections of the states", "program": "our DFT code", "known_error": "In our tests on eleven compounds of Cr to Ni, VASP's U, which acts on other orbitals than our DFT code's, gave the d states 1 to 9 points more of the valence edge, in one made the lowest empty state another band's, and moved the d states' centre up by up to 0.4 eV and the anion's p down by up to 0.6 in the five where those were compared, while another choice of orbitals often changes a share by 10 to 60% of itself."}, "notes": ["Our DFT code projects the states on free atoms' orbitals, made orthogonal by Löwdin's method, and our own script averages over energy, so counts and shares are approximate.", "A shell's centre is the mean energy of the middle 80% of its filled states, over all its element's atoms, and its marks are the means around their 10% and 90% points. Its count includes its share of the bonds, so a formally empty shell has one too.", "Energies are from the valence-band top, and states are counted down to −12 eV, or −17 for Tl 6s, Tl 6p and Br 4p. A shell may have gaps between its marks, so its centre is a mean and needn't be a level. Weight in a distant band can pull a mark far out, and the centre too.", "The U lowers the filled states of the shell that it acts on and raises the empty ones, so these figures depend on its size.", "The shares of the highest filled and the lowest empty state are means over any states that are degenerate with them. Those within 0.3 eV can differ, since a flatter band nearby can outweigh that state.", "The rest of the states lies in shells that aren't named, such as most elements' outer s, or in no orbital, as between the atoms. Most metals' empty p shells aren't projected on, so their neighbours' counts and shares take in part of that weight.", "These states are calculated without spin–orbit coupling, which would split Br 4p and Tl 6p.", "The remaining notes are on the crystal's structure and ground state.", "In our tests on five chlorides and bromides, the gap in r²SCAN with a U was up to 1.5 eV too narrow.", "r²SCAN+U+rVV10 can choose the wrong magnetic order, or give one to a crystal that really has none."], "caution": "The crystal's structure or ground state is in some doubt; see the notes after the results.", "values": {"filled_shells": {"Tl 6s": {"electrons_per_atom": 2.0, "centre_eV": -3.45, "lower_mark_eV": -4.8, "upper_mark_eV": -0.5}, "Tl 6p": {"electrons_per_atom": 0.8, "centre_eV": null, "lower_mark_eV": null, "upper_mark_eV": -1.0}, "Co 3d": {"electrons_per_atom": 7.3, "centre_eV": -3.3, "lower_mark_eV": -4.9, "upper_mark_eV": -0.8}, "Br 4p": {"electrons_per_atom": 5.4, "centre_eV": -1.7, "lower_mark_eV": -3.8, "upper_mark_eV": -0.5}}, "shares_within_0.3_eV_of_the_valence_band_top_percent": {"Br 4p": 68, "Tl 6s": 17, "Co 3d": 13, "Tl 6p": 2, "the rest": 1}, "shares_within_0.3_eV_of_the_conduction_band_bottom_percent": {"Co 3d": 80, "Br 4p": 11, "Tl 6p": 4, "the rest": 4}, "shares_of_the_highest_filled_state_percent": {"Br 4p": 68, "Tl 6s": 22, "Co 3d": 8, "Tl 6p": 1, "the rest": 1}, "shares_of_the_lowest_empty_state_percent": {"Co 3d": 77, "Tl 6p": 9, "Br 4p": 8, "the rest": 5}}, "structure": {"cell": {"a": 6.924, "b": 7.269, "c": 9.39, "beta": 109.81}, "sites": [["Tl", "2e", 0.1972, 0.25, 0.0361], ["Tl", "2e", 0.2923, 0.25, 0.585], ["Co", "2e", 0.7993, 0.25, 0.2159], ["Br", "2e", 0.5697, 0.25, 0.3579], ["Br", "2e", 0.6254, 0.25, 0.9449], ["Br", "4f", -0.0288, 0.4921, 0.7147]], "relaxed_in": "r²SCAN+U+rVV10 (U = 2.3 eV on Co)", "starting_structure": "a calculated one, made by putting other elements into a structure from the Materials Project or the Crystallography Open Database and relaxing it with the learned potential PET-OMat"}, "ground_state": {"method": "r²SCAN+U+rVV10", "program": "our DFT code", "energy_above_hull_meV_per_atom": 6, "magnetic_order": "antiferromagnetic"}, "notes_on_the_results": {"notes": ["Part of Tl 6p lies far down, among the s bands, which pull its lower mark down to −14.1 eV, and can pull its centre too, which comes out at −4.12 eV, so neither is given as a value.", "The remaining notes are on the crystal's structure and ground state.", "The electrons with a U may settle in several states, and this is the lowest that a search found in this cell."]}, "run_times": {"this_property": ["Our DFT code, r²SCAN+U+rVV10 single point with density of states (28 atoms, 3×3×3 k-mesh, 252-point k-mesh for the density of states, spin-polarised): 5.6 min on 16 vCPUs (Intel Xeon)."]}}